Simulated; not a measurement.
{"formula": "V(C4O4)F·2H2O", "space_group": "P2_1/c", "property": "electric field gradients and quadrupole couplings", "method": {"name": "r²SCAN+U+rVV10 (U = 1 eV on V)", "program": "dft", "known_error": "In our tests on 74 crystals, none a known magnet or with a U, 83 quadrupole couplings lay typically 10% from the measured ones, but small ones can be far off, and in four salts with nearly degenerate d orbitals Fe's Mössbauer splittings were mostly 1.6 to 3 times too large."}, "notes": ["The gradients are for atoms at rest. Vzz is the tensor's principal value of largest size. A coupling is the size of eQVzz/h, for the isotope's tabulated quadrupole moment Q (Stone, IAEA, INDC(NDS)-0833, 2021). A site's number counts its element's sites in the structure's order.", "The gradients are those of the magnetic state, whose order, uneven filling of the orbitals or slight distortion can give a site a gradient or an asymmetry that the structure's symmetry forbids. Where it makes a site's atoms differ, the largest is given. An NQR line leaves out the hyperfine field of that order, which would split it.", "Our tests had no ²H. Where water or a CH₃, NH₃ or NH₄ group turns, a measured coupling is an average, and can be far smaller.", "The remaining notes are on the crystal's structure and ground state.", "In our tests on oxides, the gap in r²SCAN with a U missed measured ones by 0.5 eV on average, and was about as often too wide as too narrow.", "r²SCAN+U+rVV10 can choose the wrong magnetic order, or give one to a crystal that really has none."], "caution": "Some of these results are doubtful; see the notes after them.", "structure": {"cell": {"a": 3.851, "b": 10.962, "c": 7.758, "beta": 103.7}, "sites": [["V", "2a", 0, 0, 0], ["H", "4e", 0.1341, 0.2326, 0.9864], ["H", "4e", 0.2139, 0.7016, 0.6849], ["C", "4e", 0.3269, 0.028, 0.3845], ["C", "4e", 0.4718, 0.0842, 0.5573], ["O", "4e", 0.0338, 0.6704, 0.5822], ["O", "4e", 0.1121, 0.067, 0.248], ["O", "4e", 0.434, 0.1862, 0.6223], ["F", "2b", 0.5, 0, 0]], "relaxed_in": "r²SCAN+U+rVV10 (U = 1 eV on V)", "starting_structure": "a measured one from the Crystallography Open Database"}, "values": {"sites": {"V": {"Vzz_1e21_V_per_m2": -8.25, "asymmetry": 0.27, "Vzz_axis": "at 64° to its shortest bond (to F)", "isotope": "51V", "quadrupole_coupling_size_MHz": 10.4, "highest_NQR_line_MHz": 2.21}, "H1": {"Vzz_1e21_V_per_m2": 2.64, "asymmetry": 0.17, "isotope": "2H", "quadrupole_coupling_size_MHz": 0.182, "highest_NQR_line_MHz": 0.145}, "H2": {"Vzz_1e21_V_per_m2": 3.22, "asymmetry": 0.13, "isotope": "2H", "quadrupole_coupling_size_MHz": 0.223, "highest_NQR_line_MHz": 0.174}, "C1": {"Vzz_1e21_V_per_m2": 3.26, "asymmetry": 0.67}, "C2": {"Vzz_1e21_V_per_m2": 3.35, "asymmetry": 0.42}, "O1": {"Vzz_1e21_V_per_m2": -13.2, "asymmetry": 0.66, "isotope": "17O", "quadrupole_coupling_size_MHz": 8.18, "highest_NQR_line_MHz": 2.29}, "O2": {"Vzz_1e21_V_per_m2": -10.7, "asymmetry": 0.95, "isotope": "17O", "quadrupole_coupling_size_MHz": 6.65, "highest_NQR_line_MHz": 1.77}, "O3": {"Vzz_1e21_V_per_m2": -10.9, "asymmetry": 0.76, "isotope": "17O", "quadrupole_coupling_size_MHz": 6.75, "highest_NQR_line_MHz": 1.86}, "F": {"Vzz_1e21_V_per_m2": 11.0, "asymmetry": 0.25}}}, "ground_state": {"method": "r²SCAN+U+rVV10", "program": "dft", "energy_above_hull_meV_per_atom": 180, "magnetic_order": "antiferromagnetic"}, "notes_on_the_results": {"notes": ["By Löwdin's projections, V's d orbitals hold 3.14 electrons, and dxy + dx²−y² − (dxz + dyz)/2 − dz² is −0.62, with z along the axis of Vzz. These counts move charge from anions to cations, so they compare only between sites with like neighbours, and to about 0.03 electron. A positive imbalance makes Vzz more positive, but uneven p orbitals, which aren't counted, often outweigh it.", "Where the asymmetry is near 1, Vzz's sign and axis say little.", "The remaining notes are on the crystal's structure and ground state.", "The electrons with a U may settle in several states, and this is the lowest that a search found in this cell."]}, "run_times": {"this_property": ["r²SCAN+U+rVV10 single point with electric field gradients (64 atoms, 64 k-points, spin-polarised): 2.4 min on 16 vCPUs (AMD EPYC).", "r²SCAN+U+rVV10 single point (64 atoms, 64 k-points, spin-polarised): 2.9 min on 16 vCPUs (AMD EPYC).", "Together these used 84 vCPU-minutes."]}}